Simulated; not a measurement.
{"formula": "Na4Zr2Ge3O12", "space_group": "R-3c", "property": "Bader charges", "method": {"name": "r²SCAN, with Bader's analysis of the density", "program": "our DFT code", "known_error": "In our tests on over 100 crystals, our DFT code's and VASP's mean charges of an element differed by 0.01 e in the median, and by about 0.3 e at most, in perchlorates, where our DFT code's match a calculation with all the electrons."}, "notes": ["A Bader charge is not an oxidation state: in a salt it's usually smaller, and in an alloy it also counts how the atoms share the space.", "Our own script averages the atoms' charges, and gives any maximum of the density on a bond between two like atoms of a non-metal or metalloid to those atoms.", "The remaining notes are on the crystal's structure and ground state.", "The gap in r²SCAN is typically 20 to 30% too narrow, by our tests."], "structure": {"cell": {"a": 9.502, "c": 22.302}, "sites": [["Na", "6b", 0, 0, 0], ["Na", "18e", 0.3794, 0, 0.25], ["Zr", "12c", 0, 0, 0.1438], ["Ge", "18e", 0.7044, 0, 0.25], ["O", "36f", 0.0141, 0.1962, 0.6864], ["O", "36f", 0.0182, 0.1784, 0.4192]], "relaxed_in": "r²SCAN", "starting_structure": "a calculated one from the Materials Project"}, "values": {"mean_charges_e": {"Na": 0.9, "Zr": 2.74, "Ge": 2.47, "O": -1.37}, "mean_basin_volumes_Å3": {"Na": 9.4, "Zr": 10.1, "Ge": 8.1, "O": 17.4}}, "ground_state": {"method": "r²SCAN", "program": "our DFT code", "energy_above_hull_meV_per_atom": 14, "magnetic_order": "none"}, "notes_on_the_results": {"notes": ["The remaining notes are on the crystal's structure and ground state.", "The crystal's relaxation began in space group R-3 with 42 atoms in the primitive cell, and ended within 0.03 Å of the higher symmetry of space group R-3c."]}, "run_times": {"this_property": ["Our DFT code, r²SCAN single point with Bader charges (42 atoms, 4×4×4 k-mesh): 20 s on 16 vCPUs (AMD EPYC)."]}}